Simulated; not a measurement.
{"formula": "TlBaAsS4", "space_group": "P2_1/m", "property": "effective masses", "method": {"name": "r²SCAN+rVV10 without spin–orbit coupling or phonons, as the bare bands' conductivity masses, averaged over each edge's carriers at 300 K", "program": "The DFT code and BoltzTraP2 26.3.1", "known_error": "In our tests against HSE06 with spin–orbit coupling, r²SCAN's mean masses were 8% off for the electrons of 12 semiconductors and 13% off for the holes of nine, which were mostly too light."}, "notes": ["A carrier's mass is the harmonic mean over directions.", "The distance to the next band is the least at one k-point, among the states within 0.1 eV of the edge.", "Spin–orbit coupling on its heavy atoms can change the masses markedly.", "Coordinates of k are in the reciprocal axes of the conventional cell.", "The remaining notes are on the crystal's structure and ground state.", "The gap in r²SCAN+rVV10 is typically 20 to 30% too narrow, by our tests."], "caution": "Some of these results are doubtful; see the notes after them.", "values": {"electron_mass_mₑ": 0.57, "electron_masses_by_direction_mₑ": {"at 5° from [10−1]": 0.43, "along b": 0.51, "at 21° from [101]": 1.0}, "electron_density_of_states_mass_mₑ": 0.6, "effective_density_of_conduction_states_at_300_K_per_cm3": 1.2e+19, "conduction_bottom_at": "zone-boundary point k = (0.5, 0, −0.5)", "distance_to_the_next_conduction_band_eV": 0.74, "hole_mass_mₑ": 0.98, "hole_masses_by_direction_mₑ": {"along b": 0.37, "at 21° from the normal to the bc plane": 5.3, "at 10° from [10−1]": 7.6}, "hole_density_of_states_mass_mₑ": 3.6, "effective_density_of_valence_states_at_300_K_per_cm3": 1.7e+20, "valence_top_at": "zone-boundary point k = (0.5, 0, −0.5)", "distance_to_the_next_valence_band_eV": 0.0}, "structure": {"cell": {"a": 6.754, "b": 6.775, "c": 8.832, "beta": 107.85}, "sites": [["Tl", "2e", 0.2071, 0.25, 0.4212], ["Ba", "2e", 0.2776, 0.25, 0.9601], ["As", "2e", 0.6887, 0.25, 0.7764], ["S", "2e", 0.8371, 0.25, 0.0358], ["S", "2e", 0.9062, 0.25, 0.6434], ["S", "4f", 0.5159, 0.0042, 0.2766]], "relaxed_in": "r²SCAN+rVV10", "starting_structure": "a calculated one from the Alexandria database"}, "ground_state": {"method": "r²SCAN+rVV10", "program": "dft", "energy_above_hull_meV_per_atom": 3, "magnetic_order": "none"}, "notes_on_the_results": {"notes": ["HSE06 puts the valence top near k = (0.01, 0.48, 0.48), so the holes' masses may differ from these."]}, "run_times": {"this_property": ["r²SCAN+rVV10 single point with band energies, 6 runs (14 atoms, 24 k-points): from 6 s (bands at 48 k-points) to 21 s (bands at 252 k-points) on 16 vCPUs, summing to 89 s.", "r²SCAN+rVV10 single point with band energies (14 atoms, 24 k-points, bands at 1 k-point): 5 s on 4 vCPUs (AMD EPYC).", "BoltzTraP2, band interpolation and Boltzmann transport (14 atoms, 7 bands, 791 irreducible k-points): 26 s on 4 vCPUs (AMD EPYC).", "Together these used 26 vCPU-minutes."]}}